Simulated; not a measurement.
{"material": "Y₀.₅Bi₀.₅GaO₃/KNb₀.₇₅Sb₀.₂₅O₃ on PbTiO₃(001)", "family": "junctions of perovskite oxides", "design": {"substrate": "PbTiO3", "face": "001", "first": "Y0.5Bi0.5GaO3", "second": "KNb0.75Sb0.25O3"}, "junction": "Y₀.₅Bi₀.₅GaO₃/KNb₀.₇₅Sb₀.₂₅O₃ on PbTiO₃(001)", "structure": "perovskite", "substrate": "PbTiO₃", "face": "(001)", "method": {"program": "dft", "version": "0.2.0 for most permittivities and relaxations of superlattices", "settings": "PAW at 520 eV. Each layer is relaxed in r²SCAN as a strained bulk crystal. Its band edges are those of a dielectric-dependent hybrid, which is PBE0 with its share of exact exchange set once to the inverse of the layer's electronic permittivity in r²SCAN. r²SCAN adds the shifts from a finer k-mesh and from spin–orbit coupling. The potentials at the atoms of an r²SCAN superlattice line up the two layers, whose middles are held while the interfaces relax, and the barriers are the mean of its two interfaces'."}, "check_against_measurements": {"summary": "The barrier for holes was compared with five measured junctions (Schafranek et al., 2011; Treske et al., 2015; Baniecki et al., 2017; Kim et al., 2019; Hoffmann et al., 2026), which are too few for a verdict. Two of the five are photoemission values that their authors think 0.3 and 0.4 eV too small, and two more junctions were left out since laboratories disagree. Its mean error was 0.58 eV in a value, more than the measured values' mean size of 0.34 eV, and 0.43 eV in a change between two junctions, which beats predicting no change (0.73 eV) only through one of the five. Two barriers calculated as 1.1 eV were measured as 0.16 and 0.30 eV, and one calculated as −0.54 eV as 0.15 eV. HSE06, which hadn't been chosen beforehand, did better on the same five, with 0.37 eV in a value and 0.16 eV in a change. The barrier for electrons did worse than predicting no change, with a mean error of 1.2 eV on six junctions, whose values were derived from valence offsets and gaps, or from tunnelling fits that their authors call underestimates (Kim et al., 2017 and 2019; Cho et al., 2021). Alloys and the gaps are unchecked.", "properties": {"barrier for holes": {"bar": "missed, with too few cases, an error in a change of 0.43 eV, against a bar of 0.35 and 0.73 for predicting no change, and an error in a value of 0.58 eV, against a bar of 0.17", "least_change_taken_as_resolved": "0.75 eV"}}, "failed": {"barrier for electrons": "an error in a change of 0.83 eV, against a bar of 0.13 and 0.27 for predicting no change"}}, "warnings": "An alloy is one small ordered cell, the interfaces are undoped, and the atoms don't vibrate. Whether a layer could be grown, or would relax its strain, separate or take another structure, is untested. Each bulk layer keeps a centre of inversion, so a ferroelectric is calculated unpolarised. The superlattice's free planes can polarise. In five junctions with a titanate, barring their moves in the plane changed the r²SCAN line-up by up to 0.05 eV. Relaxed in the DFT code's r²SCAN, eleven alloys' lattice constants lay from 0.1% below to 0.8% above the interpolated ones, so an alloy's strains can be out by that much. Two B cations in equal amounts are in rock-salt order, whose gap may be far from a random alloy's. The layers share an AO plane at one interface and a BO₂ plane at the other, and the barriers are the mean of the two. Those planes leave no charge even where the cations' valences differ, so any electron gas is left out.", "definitions": "The barrier for electrons is the second layer's conduction edge less the first's, and that for holes is the first's valence edge less the second's. Of the four methods, the last is the result, and the only one that the check against measurements speaks of. The substrate only sets the lattice in the plane. Strain is positive under tension, against a lattice that in an alloy is interpolated linearly between calculated ones.", "barriers_from_the_first_layer_into_the_second_eV": {"r²SCAN": {"electrons": -2.76, "holes": 0.89}, "HSE06": {"electrons": -2.752, "holes": 1.068}, "dielectric-dependent hybrid": {"electrons": -2.722, "holes": 1.058}, "that hybrid with spin–orbit coupling": {"electrons": -1.973, "holes": 1.047}}, "calculated_alignment": "staggered (type II)", "layers": [{"material": "Y₀.₅Bi₀.₅GaO₃", "is_an_ordered_model_of_an_alloy": true, "strains_along_the_cell_vectors_in_the_plane_percent": [2.47, 2.47], "principal_strains_in_the_plane_percent": [2.47, 2.47], "strain_along_the_growth_percent": -2.5, "mean_bonds_A": {"Ga–O": 2.012}, "mean_B_O_B_angles_degrees": {"in the plane": 149.6, "across the plane": 145.8}, "electronic_permittivity_r2scan": 5.13, "share_of_exact_exchange": 0.195, "orbitals_of_the_edges_r2scan": {"valence": {"O 2s": 0.007, "O 2p": 0.83, "Ga 4p": 0.006, "Y 4d": 0.007, "Bi 6s": 0.144}, "conduction": {"O 2s": 0.077, "O 2p": 0.103, "Ga 4p": 0.034, "Y 4d": 0.165, "Bi 6p": 0.618}}, "gap_eV": {"r²SCAN": 3.962, "HSE06": 4.677, "dielectric-dependent hybrid": 4.975, "that hybrid with spin–orbit coupling": 4.229}, "structure_before_relaxing_A": {"symbols": ["O", "O", "O", "O", "O", "O", "O", "O", "O", "O", "O", "O", "Ga", "Ga", "Ga", "Ga", "Y", "Bi", "Y", "Bi"], "cell": [[5.564, 0.0, 0.0], [0.0, 5.564, 0.0], [0.0, 0.0, 7.567498]], "positions": [[1.2519, 1.5301, -0.189192], [4.0339, 1.2519, 0.189192], [1.5301, 4.3121, -0.189192], [4.3121, 4.0339, 0.189192], [0.278193, 0.0, 1.891874], [2.503807, 2.782, 1.891874], [1.2519, 1.5301, 3.972941], [4.0339, 1.2519, 3.594557], [1.5301, 4.3121, 3.972941], [4.3121, 4.0339, 3.594557], [-0.278193, 0.0, 5.675623], [3.060193, 2.782, 5.675623], [0.0, 0.0, 0.0], [2.782, 2.782, 0.0], [0.0, 0.0, 3.783749], [2.782, 2.782, 3.783749], [2.782, 0.0, 1.891874], [0.0, 2.782, 1.891874], [2.782, 0.0, 5.675623], [0.0, 2.782, 5.675623]]}, "structure_after_relaxing_A": {"symbols": ["O", "O", "O", "O", "O", "O", "O", "O", "O", "O", "O", "O", "Ga", "Ga", "Ga", "Ga", "Y", "Bi", "Y", "Bi"], "cell": [[5.564, 0.0, 0.0], [0.0, 5.564, 0.0], [0.0, 0.0, 7.487075]], "positions": [[1.15681, 1.621511, 7.099924], [3.867251, 1.101009, 0.373595], [1.696749, 4.462991, 7.113479], [4.40719, 3.942489, 0.387151], [0.576366, 0.11582, 1.871769], [2.262138, 2.996659, 1.871769], [1.15681, 1.621511, 4.130688], [3.867251, 1.101009, 3.369942], [1.696749, 4.462991, 4.117133], [4.40719, 3.942489, 3.356386], [4.987634, -0.11582, 5.615306], [3.301862, 2.567341, 5.615306], [-0.0, 0.0, 0.0], [2.782, 2.782, 0.0], [-0.0, 0.0, 3.743537], [2.782, 2.782, 3.743537], [2.825563, -0.307187, 1.871769], [-0.076675, 2.527317, 1.871769], [2.738437, 0.307187, 5.615306], [0.076675, 3.036683, 5.615306]]}}, {"material": "KNb₀.₇₅Sb₀.₂₅O₃", "is_an_ordered_model_of_an_alloy": true, "strains_along_the_cell_vectors_in_the_plane_percent": [-1.35, -1.35], "principal_strains_in_the_plane_percent": [-1.35, -1.35], "strain_along_the_growth_percent": 0.49, "mean_bonds_A": {"Nb–O": 1.98, "Sb–O": 1.979}, "mean_B_O_B_angles_degrees": {"in the plane": 180.0, "across the plane": 180.0}, "electronic_permittivity_r2scan": 5.0, "share_of_exact_exchange": 0.2, "orbitals_of_the_edges_r2scan": {"valence": {"O 2p": 1.0}, "conduction": {"Nb 4d": 1.0}}, "gap_eV": {"r²SCAN": 2.091, "HSE06": 2.993, "dielectric-dependent hybrid": 3.311, "that hybrid with spin–orbit coupling": 3.302}, "structure_before_relaxing_A": {"symbols": ["O", "O", "O", "O", "O", "O", "O", "O", "O", "O", "O", "O", "Nb", "Nb", "Nb", "Sb", "K", "K", "K", "K"], "cell": [[5.564, 0.0, 0.0], [0.0, 5.564, 0.0], [0.0, 0.0, 8.04119]], "positions": [[1.2519, 1.5301, -0.201034], [4.0339, 1.2519, 0.201034], [1.5301, 4.3121, -0.201034], [4.3121, 4.0339, 0.201034], [0.278194, 0.0, 2.010298], [2.503806, 2.782, 2.010298], [1.2519, 1.5301, 4.221629], [4.0339, 1.2519, 3.819561], [1.5301, 4.3121, 4.221629], [4.3121, 4.0339, 3.819561], [-0.278194, 0.0, 6.030893], [3.060194, 2.782, 6.030893], [0.0, 0.0, 0.0], [2.782, 2.782, 0.0], [0.0, 0.0, 4.020595], [2.782, 2.782, 4.020595], [2.782, 0.0, 2.010298], [0.0, 2.782, 2.010298], [2.782, 0.0, 6.030893], [0.0, 2.782, 6.030893]]}, "structure_after_relaxing_A": {"symbols": ["O", "O", "O", "O", "O", "O", "O", "O", "O", "O", "O", "O", "Nb", "Nb", "Nb", "Sb", "K", "K", "K", "K"], "cell": [[5.564, 0.0, 0.0], [0.0, 5.564, 0.0], [-7e-06, -3.8e-05, 8.015086]], "positions": [[1.391101, 1.391465, 8.015119], [4.172508, 1.391097, -3.4e-05], [1.391485, 4.172864, 8.01512], [4.172892, 4.172497, -3.3e-05], [-3e-05, 5e-06, 2.003543], [2.782045, 2.781991, 2.004143], [1.391788, 1.39162, 4.007489], [4.172356, 1.391775, 4.007598], [1.391637, 4.172187, 4.007488], [4.172205, 4.172341, 4.007598], [5.564023, -4.4e-05, 6.011543], [2.781948, 2.781971, 6.010943], [0.0, 0.0, 0.0], [2.782, 2.782, 0.0], [-4e-06, -1.9e-05, 4.007543], [2.781996, 2.781981, 4.007543], [2.782024, 5e-06, 1.999105], [-2.7e-05, 2.782015, 1.999112], [2.781969, -4.3e-05, 6.015982], [2e-05, 2.781947, 6.015974]]}}], "superlattice": {"thicknesses_A": {"KNb₀.₇₅Sb₀.₂₅O₃": 22.0, "Y₀.₅Bi₀.₅GaO₃": 24.3}, "atoms_held": [1, 3, 6, 8, 11, 14, 17, 20, 23, 26, 29, 31, 34, 36, 39, 42, 45, 48, 51, 53, 56, 59, 63, 66, 70, 73, 76, 79, 82, 85, 89, 92, 95, 98, 102, 105, 108, 111, 115, 118], "structure_before_relaxing_A": {"symbols": ["O", "O", "O", "O", "O", "O", "O", "O", "O", "O", "O", "O", "O", "O", "O", "O", "O", "O", "O", "O", "O", "O", "O", "O", "O", "O", "O", "O", "O", "O", "O", "O", "O", "Nb", "Nb", "Nb", "Nb", "Nb", "Nb", "Nb", "Nb", "Sb", "Sb", "Sb", "K", "K", "K", "K", "K", "K", "K", "K", "K", "K", "K", "O", "O", "O", "O", "O", "O", "O", "O", "O", "O", "O", "O", "O", "O", "O", "O", "O", "O", "O", "O", "O", "O", "O", "O", "O", "O", "O", "O", "O", "O", "O", "O", "O", "O", "O", "O", "O", "O", "O", "Ga", "Ga", "Ga", "Ga", "Ga", "Ga", "Ga", "Ga", "Ga", "Ga", "Ga", "Ga", "Ga", "Y", "Y", "Y", "Bi", "Bi", "Bi", "Y", "Y", "Y", "Y", "Bi", "Bi", "Bi"], "cell": [[5.564, 0.0, 0.0], [0.0, 5.564, 0.0], [-1.9e-05, -0.000104, 46.37448]], "positions": [[1.391108, 1.391503, 3.3e-05], [1.391101, 1.391465, 8.015119], [1.391094, 1.391427, 16.030205], [4.172501, 1.391059, 8.015052], [4.172494, 1.391021, 16.030138], [1.391492, 4.172902, 3.4e-05], [1.391485, 4.172864, 8.01512], [1.391478, 4.172826, 16.030206], [4.172885, 4.172459, 8.015053], [4.172878, 4.172421, 16.030139], [5.56397, 5e-06, 2.003543], [5.563963, 5.563967, 10.018629], [5.563956, 5.563929, 18.033715], [2.782045, 2.781991, 2.004143], [2.782038, 2.781953, 10.019229], [2.782031, 2.781915, 18.034315], [1.391788, 1.39162, 4.007489], [1.391781, 1.391582, 12.022575], [1.391774, 1.391544, 20.037661], [4.172356, 1.391775, 4.007598], [4.172349, 1.391737, 12.022684], [4.172342, 1.391699, 20.03777], [1.391637, 4.172187, 4.007488], [1.39163, 4.172149, 12.022574], [1.391623, 4.172111, 20.03766], [4.172205, 4.172341, 4.007598], [4.172198, 4.172303, 12.022684], [4.172191, 4.172265, 20.03777], [2.3e-05, 5.563956, 6.011543], [1.6e-05, 5.563918, 14.026629], [2.781948, 2.781971, 6.010943], [2.781941, 2.781933, 14.026029], [2.781934, 2.781895, 22.041115], [0.0, 0.0, -0.0], [5.563993, 5.563962, 8.015086], [5.563986, 5.563924, 16.030172], [2.781993, 2.781962, 8.015086], [2.781986, 2.781924, 16.030172], [5.563996, 5.563981, 4.007543], [5.563989, 5.563943, 12.022629], [5.563982, 5.563905, 20.037715], [2.781996, 2.781981, 4.007543], [2.781989, 2.781943, 12.022629], [2.781982, 2.781905, 20.037715], [2.782024, 5e-06, 1.999105], [2.782017, 5.563967, 10.014191], [2.78201, 5.563929, 18.029277], [5.563973, 2.782015, 1.999112], [5.563966, 2.781977, 10.014198], [5.563959, 2.781939, 18.029284], [2.781969, 5.563957, 6.015982], [2.781962, 5.563919, 14.031068], [2e-05, 2.781947, 6.015974], [1.3e-05, 2.781909, 14.03106], [6e-06, 2.781871, 22.046146], [1.156791, 1.621406, 23.526104], [1.156791, 1.621407, 31.013179], [1.156791, 1.621407, 38.500254], [3.867232, 1.100904, 24.28685], [3.867232, 1.100904, 31.773925], [3.867232, 1.100904, 39.261], [3.867251, 1.101009, 0.373595], [1.69673, 4.462886, 23.539659], [1.69673, 4.462886, 31.026734], [1.69673, 4.462886, 38.513809], [4.407171, 3.942384, 24.300406], [4.407171, 3.942384, 31.787481], [4.407171, 3.942384, 39.274556], [4.40719, 3.942489, 0.387151], [0.576347, 0.115716, 25.785024], [0.576347, 0.115716, 33.272099], [0.576347, 0.115716, 40.759174], [2.262119, 2.996554, 25.785024], [2.262119, 2.996554, 33.272099], [2.262119, 2.996554, 40.759174], [1.156791, 1.621406, 28.043943], [1.156791, 1.621407, 35.531018], [1.156791, 1.621407, 43.018093], [3.867232, 1.100904, 27.283197], [3.867232, 1.100904, 34.770272], [3.867232, 1.100904, 42.257347], [1.69673, 4.462886, 28.030388], [1.69673, 4.462886, 35.517463], [1.69673, 4.462886, 43.004538], [4.407171, 3.942384, 27.269641], [4.407171, 3.942384, 34.756716], [4.407171, 3.942384, 42.243791], [4.987615, 5.448076, 22.041486], [4.987615, 5.448076, 29.528561], [4.987615, 5.448076, 37.015636], [4.987615, 5.448076, 44.502711], [3.301843, 2.567237, 29.528561], [3.301843, 2.567236, 37.015636], [3.301843, 2.567236, 44.502711], [5.563981, 5.563896, 23.913255], [5.563981, 5.563896, 31.40033], [5.563981, 5.563896, 38.887405], [2.781981, 2.781896, 23.913255], [2.781981, 2.781896, 31.40033], [2.781981, 2.781896, 38.887405], [2.782, 2.782, 0.0], [5.563981, 5.563896, 27.656792], [5.563981, 5.563896, 35.143867], [5.563981, 5.563896, 42.630942], [2.781981, 2.781895, 27.656792], [2.781981, 2.781895, 35.143867], [2.781981, 2.781896, 42.630942], [2.825544, 5.256708, 25.785024], [2.825544, 5.256709, 33.272099], [2.825544, 5.256708, 40.759174], [5.487306, 2.527212, 25.785024], [5.487306, 2.527212, 33.272099], [5.487306, 2.527212, 40.759174], [2.738418, 0.307083, 22.041486], [2.738418, 0.307083, 29.528561], [2.738418, 0.307083, 37.015636], [2.738418, 0.307083, 44.502711], [0.076656, 3.036578, 29.528561], [0.076656, 3.036578, 37.015636], [0.076656, 3.036578, 44.502711]]}, "structure_after_relaxing_A": {"symbols": ["O", "O", "O", "O", "O", "O", "O", "O", "O", "O", "O", "O", "O", "O", "O", "O", "O", "O", "O", "O", "O", "O", "O", "O", "O", "O", "O", "O", "O", "O", "O", "O", "O", "Nb", "Nb", "Nb", "Nb", "Nb", "Nb", "Nb", "Nb", "Sb", "Sb", "Sb", "K", "K", "K", "K", "K", "K", "K", "K", "K", "K", "K", "O", "O", "O", "O", "O", "O", "O", "O", "O", "O", "O", "O", "O", "O", "O", "O", "O", "O", "O", "O", "O", "O", "O", "O", "O", "O", "O", "O", "O", "O", "O", "O", "O", "O", "O", "O", "O", "O", "O", "Ga", "Ga", "Ga", "Ga", "Ga", "Ga", "Ga", "Ga", "Ga", "Ga", "Ga", "Ga", "Ga", "Y", "Y", "Y", "Bi", "Bi", "Bi", "Y", "Y", "Y", "Y", "Bi", "Bi", "Bi"], "cell": [[5.564, 0.0, 0.0], [0.0, 5.564, 0.0], [-1.9e-05, -0.000104, 46.37448]], "positions": [[1.307786, 1.472277, -0.289622], [1.391101, 1.391465, 8.015119], [1.3917, 1.392679, 16.004972], [4.172501, 1.391059, 8.015052], [4.169482, 1.395827, 16.063162], [1.587342, 4.368634, -0.341518], [1.391485, 4.172864, 8.01512], [1.38922, 4.168798, 15.995937], [4.172885, 4.172459, 8.015053], [4.165258, 4.17197, 16.051683], [5.672873, 0.00859, 2.01373], [5.563963, 5.563967, 10.018629], [5.65383, 5.548035, 18.023751], [2.670433, 2.794574, 2.026607], [2.782038, 2.781953, 10.019229], [2.674027, 2.803599, 18.046971], [1.384664, 1.383412, 4.069394], [1.391781, 1.391582, 12.022575], [1.377427, 1.423358, 20.194693], [4.176069, 1.387125, 3.996614], [4.172349, 1.391737, 12.022684], [4.100063, 1.299889, 19.887634], [1.377662, 4.17674, 4.072037], [1.39163, 4.172149, 12.022574], [1.582222, 4.340635, 20.290977], [4.173545, 4.182458, 3.999548], [4.172198, 4.172303, 12.022684], [4.301181, 4.073827, 19.88941], [-0.0185, 5.565871, 6.028803], [1.6e-05, 5.563918, 14.026629], [2.797738, 2.782535, 6.012573], [2.781941, 2.781933, 14.026029], [3.057113, 2.598655, 21.944103], [-0.0496, 0.053011, 0.112727], [5.563993, 5.563962, 8.015086], [5.567594, 5.550772, 16.04142], [2.781993, 2.781962, 8.015086], [2.771992, 2.773355, 16.012956], [5.570941, 5.563482, 4.066011], [5.563989, 5.563943, 12.022629], [5.529638, 5.572841, 20.066799], [2.774782, 2.78272, 3.976921], [2.781989, 2.781943, 12.022629], [2.801869, 2.80903, 20.02361], [2.775621, -0.011801, 2.018469], [2.782017, 5.563967, 10.014191], [2.775758, 5.55819, 18.010154], [5.558668, 2.771305, 2.03561], [5.563966, 2.781977, 10.014198], [5.560316, 2.755509, 17.996251], [2.784267, 5.564453, 6.021683], [2.781962, 5.563919, 14.031068], [-0.004115, 2.781688, 6.022471], [1.3e-05, 2.781909, 14.03106], [0.037382, 2.878991, 22.076828], [1.364819, 1.444089, 23.632938], [1.156791, 1.621407, 31.013179], [1.166734, 1.614627, 38.485239], [3.962991, 1.128774, 24.179105], [3.867232, 1.100904, 31.773925], [3.875225, 1.112136, 39.260558], [4.040922, 1.23077, 0.093139], [1.740452, 4.457806, 23.605888], [1.69673, 4.462886, 31.026734], [1.692917, 4.456451, 38.500942], [4.355735, 4.009995, 24.282858], [4.407171, 3.942384, 31.787481], [4.392703, 3.957364, 39.287922], [4.386027, 4.002418, 0.099845], [0.566586, 0.086165, 25.822737], [0.576347, 0.115716, 33.272099], [0.587199, 0.105696, 40.721696], [2.279008, 3.010738, 25.805221], [2.262119, 2.996554, 33.272099], [2.275809, 3.001129, 40.749027], [1.165667, 1.627139, 28.044541], [1.156791, 1.621407, 35.531018], [1.17525, 1.602226, 42.998754], [3.893502, 1.121749, 27.241931], [3.867232, 1.100904, 34.770272], [3.892799, 1.089388, 42.243766], [1.720796, 4.471551, 28.045398], [1.69673, 4.462886, 35.517463], [1.749734, 4.500223, 42.954398], [4.438764, 3.921815, 27.278831], [4.407171, 3.942384, 34.756716], [4.481078, 3.88913, 42.295987], [5.166289, 5.56183, 21.968288], [4.984448, 5.454539, 29.524812], [4.987615, 5.448076, 37.015636], [5.062051, 5.414934, 44.420684], [3.310348, 2.56232, 29.528804], [3.301843, 2.567236, 37.015636], [3.242417, 2.60556, 44.461034], [5.647232, 5.520824, 23.940987], [5.563981, 5.563896, 31.40033], [5.566462, 5.565406, 38.870793], [2.735668, 2.802368, 23.918085], [2.781981, 2.781896, 31.40033], [2.774927, 2.785841, 38.878462], [2.789399, 2.854954, 0.081674], [5.569606, 5.57159, 27.662304], [5.563981, 5.563896, 35.143867], [5.614222, 5.57752, 42.57219], [2.78877, 2.795617, 27.660542], [2.781981, 2.781895, 35.143867], [2.720128, 2.779776, 42.616052], [2.822252, 5.286447, 25.761316], [2.825544, 5.256709, 33.272099], [2.825035, 5.262232, 40.756096], [5.473208, 2.546343, 25.755438], [5.487306, 2.527212, 33.272099], [5.459836, 2.522048, 40.7449], [2.812789, 0.293514, 22.263996], [2.732717, 0.310528, 29.537671], [2.738418, 0.307083, 37.015636], [2.731801, 0.322393, 44.487702], [0.078418, 3.038055, 29.513242], [0.076656, 3.036578, 37.015636], [-0.092827, 3.08656, 44.470284]]}}, "run_times": ["r²SCAN relaxation of a strained layer in the DFT code, 4 runs (20 atoms): 27 to 49 s each on 16 vCPUs (AMD EPYC, Intel Xeon).", "r²SCAN bands and permittivity of a strained layer in the DFT code, 2 runs (20 atoms): 48 to 99 s each on 16 vCPUs (AMD EPYC, Intel Xeon).", "r²SCAN, HSE06, dielectric-dependent hybrid and spin–orbit levels of a strained layer in the DFT code, 2 runs (20 atoms): 74 to 140 s each on 16 vCPUs (AMD EPYC).", "r²SCAN relaxation of the superlattice (120 atoms): 447 s on 16 vCPUs (Intel Xeon)."]}